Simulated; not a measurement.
{"property": "core-level binding energies and their shifts (XPS)", "surface": "Si(100)-(2×1), with one OH and one H on each dimer, and every OH on the same side of the row", "species": "ClF3 (chlorine trifluoride), adsorbed whole. Its Cl is near enough to the surface's O for a long or partial bond. It accepts 1 hydrogen bond.", "structure_from": "r²SCAN+rVV10 in our DFT code relaxed it, after a search with a learned potential. It's the lowest structure found in which the adsorbate stays whole, but the search also met a lower product of a reaction. In that functional it lies at -0.73 eV from the clean slab and the free adsorbate.", "series": ["Core levels after adsorption of fluorinating gases on Si(100)-(2×1), with one OH and one H on each dimer, and every OH on the same side of the row, changing the gas", "Core levels after adsorption of the compounds MF3 on Si(100)-(2×1), with one OH and one H on each dimer, and every OH on the same side of the row, changing the central atom M", "Core levels after adsorption of ClF3 on the hydroxylated (100) faces of Si and Ge, changing the share of Ge", "Core levels after adsorption of ClF3 on Si(100), changing how the surface is ended"], "slab": "The slab was cut from the bulk crystal, with 7 atomic layers and an H-capped back. The lowest 2 layers and their H are held. The best arrangements from annealing with the learned potential PET-MAD-S were at most 0.01 eV lower in DFT. Here its cell has 56 Si, 24 H, 4 O, Cl and 3 F in all, on 1.18 nm², which makes 0.85 of the added species per nm². The clean face is metastable, as a rearranged form of a slab of 84 atoms lies about 0.8 eV lower in r²SCAN+rVV10.", "definition": "A binding energy is the energy that takes one electron out of that atom's core shell, with the other electrons relaxed and the nuclei held, as in the main line of an X-ray photoelectron spectrum (XPS). It counts from the clean face's vacuum level, with the substrate's own lines held where they are on the clean face, as spectra are aligned in practice. A measured spectrum counts from the sample's Fermi level, and so lies several eV lower, so it's the distances between the lines here, the substrate's included, that compare with one. A shift is this line less the other, so that a positive one is a higher binding energy. Its initial-state part is the change in the depth of the shell's Kohn–Sham level without a hole, and its final-state part is the rest, which is negative where the hole is better screened. Satellites, multiplets and vibrations are left out.", "method": "Plane-wave PAW DFT in VASP 6.6.1, in r²SCAN, HSE06 and PBEsol, all on that one structure, with a cutoff of 450 eV, real-space projectors, Gaussian smearing of 0.05 eV, a shifted 2×2 mesh, and the Coulomb kernel cut off across the vacuum. The PAW files are Si_GW, H, O, Cl_GW and F. Each energy is the difference of two self-consistent total energies, with and without the hole (ΔSCF). The hole is spherical and has no spin, and the rest of the core is frozen. The runs have no spin. The electron leaves the slab. Our own classical correction turns the thin slab, with a hole in every cell, into a thick solid with one hole. It treats the hole as a charge in a layered dielectric (after Komsa and Pasquarello, Phys. Rev. Lett. 110, 095505, 2013), whose permittivity is the slab's own answer to a field in r²SCAN. With a hole the bands' fillings are held, with few or no empty bands, so VASP's warnings of too few bands and of their order are expected. The energy is minimised until a step gains under 3 meV, or for at most 16 steps (twice, if those still gain over 30), in PBEsol from the ground state's orbitals, and then in each other functional from the last one's. That aims at the state which grows out of the ground state, though where the hole pulls an empty level down, electrons can drift into it. HSE06 took one point of that mesh, plus r²SCAN's change from there to the whole mesh. Charges are Bader's, from critic2, and count the hole's own. They're only a rough guide to a shift, since a hole makes its atom's basin swell, and the border between two atoms of one element moves easily. So a species' gain of Bader electrons overstates what the hole draws from the slab, most of all where its atom is bonded to the surface. A bond here is a distance within about 0.4 Å of the sum of two covalent radii.", "scale": "The calculation gives only differences, so each functional is made to match one measured line of each element, which no shift depends on: Cl 2p3/2 at 207.39 eV in HCl gas (as given by Beach, 1985); F 1s at 694.31 eV in HF gas (as given by Beach, 1985); Si 2p3/2 at 107.1 eV in SiH4 gas (our estimate from the 107.3 eV that Ozaki et al., 2016 give for Si 2p, which we take for the doublet's centre).", "known_errors": "Our lab check was on bare and ended faces of Si, Ge, diamond and SiC, small organic molecules on Si and Ge, and bare III–V faces. r²SCAN missed 31 measured shifts between two lines of one element in one sample by 0.12 eV on average, or 25% of their mean size (HSE06 by 0.12 eV and PBEsol by 0.14 eV), and by 0.6 at most, and had the right sign in 24 of the 25 of 0.2 eV or more. It missed 6 distances between lines of unlike elements by 0.17 eV on average, or 0.06% (HSE06 by 0.16 eV and PBEsol by 0.24 eV), and by 0.3 at most. In a change of those from one species or surface to another it missed by 0.23 eV, or 25% of the changes' mean size. That met our own marks. On the molecules by which we chose the PAW files, r²SCAN's shifts differed on average from those of all-electron PySCF, whose whole core relaxes, by 0.09 eV for Cl (3%; 7 molecules; 0.03 eV in the final-state part alone), 0.03 eV for F (3%; 8 molecules; 0.01 eV in the final-state part alone) and 0.18 eV for Si (7%; 6 molecules; 0.11 eV in the final-state part alone). In tests on a few insulators and semiconductors, a line moved by 0.03 eV on average and 0.16 at most with the holes twice as far apart, at the same coverage (21 holes, in PBEsol); by 0.03 eV on average and 0.10 at most with a thicker slab (9 holes, in PBEsol); by 0.01 eV on average and 0.08 at most with a finer k-mesh (15 holes, in PBEsol); by 0.03 eV on average and 0.13 at most with a cutoff of 600 eV and exact projectors (9 holes, in r²SCAN). No shift of a surface species from a free molecule was checked against measurements, and such a one also has the error of the face's vacuum level. The lines are for this coverage, and include the field of the species in the other cells. In three PBEsol tests outside metals, a quarter of the coverage moved a line by 0.14 to 0.37 eV, or 14 to 27% of the species' change to the vacuum level. A line also depends on its structure: bonds 0.02 Å shorter moved one molecule's Hf 4f by 0.22 eV.", "substrate": {"about": "Its own lines are of a hole on one atom near the clean slab's middle, which is only 6 Å under its outermost atoms, moved by their initial-state shifts to the mean of that element's atoms there.", "binding_energy_eV": {"Si 2p3/2": {"r²SCAN": 103.57, "HSE06": 103.68, "PBEsol": 103.71}}, "standard_deviation_of_those_atoms'_levels_in_r²SCAN_eV": {"Si": 0.15}, "electronic_permittivity_in_the_slab's_middle_in_r²SCAN": 11.5, "change_of_the_vacuum_level_from_the_clean_face's_in_r²SCAN_eV": 0.59}, "lines": [{"line": "Cl 2p3/2", "atom": "Cl1", "which_is": "Cl in ClF3 (which has no bond to the surface), bonded to 3 F", "atoms_like_it_with_itself": 1, "bond_lengths_ang": {"F": [1.66, 1.72, 1.83]}, "height_over_the_clean_face's_outermost_heavy_atom_ang": 1.8, "doubt": "Its energy was slow to settle, probably as electrons drifted into a level that the hole pulls down. So every functional's value may include some or all of that transfer, and a measured line may be split, or lie higher. The hole draws much of an electron from the slab, although its species has no bond to the surface. That state may be weak in a spectrum, whose main line would then lie higher. The functionals differ by over 1 eV, which is far more than usual.", "binding_energy_eV": {"r²SCAN": 207.16, "HSE06": 207.94, "PBEsol": 206.9}, "shifts": [{"from": "free ClF3's Cl bonded to 3 F", "eV": {"r²SCAN": -5.62, "HSE06": -5.18, "PBEsol": -5.68}, "initial-state_part_in_r²SCAN_eV": -1.17, "final-state_part_in_r²SCAN_eV": -4.45}], "in_r²SCAN": {"bader_charge_without_and_with_the_hole_e": [1.23, 1.09], "species'_gain_of_bader_electrons_with_the_hole": 0.76, "correction_for_the_hole's_images_already_included_eV": 2.47}}, {"line": "F 1s", "atom": "F2", "which_is": "F in ClF3 (which has no bond to the surface), bonded to Cl", "atoms_like_it_with_itself": 2, "bond_lengths_ang": {"Cl": [1.83]}, "hydrogen_bonds": ["accepted from O, 1.87 Å from the H"], "height_over_the_clean_face's_outermost_heavy_atom_ang": 0.9, "doubt": "Its energy was slow to settle, probably as electrons drifted into a level that the hole pulls down. So every functional's value may include some or all of that transfer, and a measured line may be split, or lie higher. ", "binding_energy_eV": {"r²SCAN": 688.67, "HSE06": 688.7, "PBEsol": 688.74}, "shifts": [{"from": "free ClF3's F bonded to Cl (the mean of 2 such atoms, at 692.35 eV in r²SCAN)", "eV": {"r²SCAN": -3.68, "HSE06": -3.54, "PBEsol": -3.7}, "initial-state_part_in_r²SCAN_eV": -1.16, "final-state_part_in_r²SCAN_eV": -2.52}], "in_r²SCAN": {"bader_charge_without_and_with_the_hole_e": [-0.56, 0.02], "species'_gain_of_bader_electrons_with_the_hole": 0.34, "range_of_the_like_atoms'_initial-state_shifts_from_this_one_eV": [0.0, 0.57], "correction_for_the_hole's_images_already_included_eV": 2.79}}, {"line": "F 1s", "atom": "F3", "which_is": "F in ClF3 (which has no bond to the surface), bonded to Cl", "atoms_like_it_with_itself": 1, "bond_lengths_ang": {"Cl": [1.66]}, "height_over_the_clean_face's_outermost_heavy_atom_ang": 3.2, "doubt": "Its energy was slow to settle, probably as electrons drifted into a level that the hole pulls down. So every functional's value may include some or all of that transfer, and a measured line may be split, or lie higher. The hole draws much of an electron from the slab, although its species has no bond to the surface. That state may be weak in a spectrum, whose main line would then lie higher.", "binding_energy_eV": {"r²SCAN": 689.09, "HSE06": 689.44, "PBEsol": 688.96}, "shifts": [{"from": "free ClF3's F bonded to Cl (the one at 694.77 eV in r²SCAN, 1.61 Å from its heavy neighbour)", "eV": {"r²SCAN": -5.69, "HSE06": -5.43, "PBEsol": -5.68}, "initial-state_part_in_r²SCAN_eV": -1.58, "final-state_part_in_r²SCAN_eV": -4.11}], "in_r²SCAN": {"bader_charge_without_and_with_the_hole_e": [-0.4, 0.09], "species'_gain_of_bader_electrons_with_the_hole": 0.76, "correction_for_the_hole's_images_already_included_eV": 2.71}}], "agreement_of_the_functionals": {"shifts_whose_sign_they_agree_on": 3, "shifts_whose_sign_they_disagree_on": 0, "their_mean_span": "0.31 eV, or 6% of the shifts' mean size"}, "structure": {"about": "In Å, with z along the outward normal. The atoms with lines are numbered, and the rest of the species and the slab's nearest atoms follow.", "cell_ang": [[10.872, 0.0, 0.0], [0.0, 10.872, 0.0], [0.0, 0.0, 24.0]], "atoms": ["Cl1 0.00 0.00 0.00", "F2 -0.78 -1.37 -0.93", "F3 0.07 -0.96 1.35", "F 0.75 1.30 0.84", "H -2.60 -1.73 -1.17", "O -0.11 1.27 -1.87", "H 0.51 2.00 -1.67", "O -3.28 -1.99 -1.80", "H -0.56 -4.29 -1.95", "H 2.19 -1.51 -1.95", "Si -2.67 -2.24 -3.33", "Si 0.14 0.57 -3.40", "Si -0.92 -3.91 -3.34", "Si 1.81 -1.18 -3.35"]}, "run_times": ["the ground state of a slab in VASP, in PBEsol and then r²SCAN, with its answer to a field (88 atoms): 442 s on 16 vCPUs (Intel Xeon).", "the ground state of a slab in VASP, in PBEsol and then r²SCAN and then HSE06 (88 atoms): 513 s on 16 vCPUs (Intel Xeon).", "a core hole of a slab in VASP, in PBEsol and then r²SCAN, 3 runs (88 atoms): 337 to 428 s each on 16 vCPUs (AMD EPYC).", "a core hole of a slab in VASP, in PBEsol and then r²SCAN and then HSE06, 3 runs (88 atoms): 533 to 608 s each on 16 vCPUs (AMD EPYC, Intel Xeon)."]}